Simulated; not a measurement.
{"material": "amorphous Al₂Ca₂O₅ on 4H-SiC", "family": "amorphous insulators on GaN and silicon carbide", "design": {"channel": "4H-SiC", "host": "Ca", "guest": "Al", "share": 0.5, "nitrogen": 0}, "what": "band alignment of amorphous Al₂Ca₂O₅ on 4H-SiC(0001)", "method": "The line-up is the mean of 10 stacks in r²SCAN, and the insulator's edges are the median of 6 vibrating cells in dielectric-dependent PBE0. All were quenched with the learned potential PET-MAD. The channel's edges are HSE06's, with spin–orbit coupling. The code is our DFT code, but for the channel's lattice and spin–orbit shift and the permittivity, which are VASP's. The interfaces are abrupt, with no interlayer. A stack has a gap if r²SCAN gives it over 0.3 eV at its one k-point. The others are averaged in, and the barriers are unsound if they are the majority. VASP is version 6.6.1, in our patched build r9 for the channel, and our patched build r10 for the permittivity. Stacks and cells of the glass are tested by their structures, with limits of our own, and those that fail are left out of the means. A stack fails if no chain of bonds leads through its insulator, if it holds a molecule of N₂, or if it partly crystallised. A cell of the glass fails for either of the last two reasons, and also counts as partly crystallised if neighbouring cations' bond-order vectors q₆ overlap by over 0.5 on average. One with a bond between two anions is also run in r²SCAN on 2×2×2 k-points, and fails unless it has a gap of at least 0.5 eV there. Any that fail several tests are counted under only one. The method's own check against measurements was made without these tests. PET-MAD gives forces in two ways, as the gradient of its energy and by a quicker direct prediction, which needn't agree with it. The glass alone was quenched with the gradient. The stacks, and the glasses in the method's own check against measurements, were quenched with the direct forces. On average, the middles of the stacks' films are 84% as dense as the glass. The optical permittivity is from r²SCAN in VASP.", "check_against_measurements": {"summary": "Barriers for holes were compared with 18 photoemission values from three groups, mostly of simple oxides on GaN. A change of insulator within one group's values was 0.63 eV off, against 1.03 eV for predicting no change, but among the metal oxides alone it was hardly better than predicting no change. Barriers for electrons failed the same check (1.6 eV off, no better than no change), and oxynitrides, the interface's own dipole and the other properties are unchecked.", "properties": {"barrier for holes": {"bar": "missed, with an error in a change of 0.63 eV, where 0.5 was allowed and predicting no change gives 1.03", "least_change_taken_as_resolved": "0.65 eV"}}, "failed": {"barrier for electrons": "an error in a change of 1.63 eV, against a bar of 0.50 and 1.60 for predicting no change"}}, "known_limit": "Against 12 measured cases on GaN and SiC, ten of this method's conduction edges were within about 0.8 eV, as often high as low. MgO's was about 3 eV too low, and that of an oxide of Al and Ti 1.5 eV too high. So a change in the barrier for electrons between insulators was no better than predicting none.", "caveats": ["By our own rule, a cell is partly crystallised if its cations' strongest Bragg peak is over half a perfect crystal's. Glassy ones have 0.15 to 0.4 of it, and some lie between.", "The hybrid's gaps of these glasses can miss those of real films by about 2 eV either way. Silica's is 9.9 eV against a measured 8.9 (Afanas'ev and Stesmans, 2000), and MgO's barriers on GaN are 2.3 eV for holes and 0.1 for electrons, against a measured 1.2 and 2.8 (Supardan and colleagues, 2019)."], "against_photoemission": "This very pair wasn't compared. In the check's Al₂O₃ on 4H-SiC, the insulator's conduction edge over the channel's valence edge is 0.82 eV below one group's measured value, and the barrier for holes is 0.71 eV above one group's measured value. In the check's Al₂Hf₂O₇ on 4H-SiC, the insulator's conduction edge over the channel's valence edge is 0.24 eV below one group's measured value, and the barrier for holes is 1.01 eV above one group's measured value. This design may miss by another amount.", "percent_of_stacks_with_a_gap": 100.0, "channel_gap_ev": 3.137, "values": {"electron_barrier_ev": 1.089, "hole_barrier_ev": 2.099, "insulator_gap_ev": 6.326, "density_g_cm3": 2.852, "optical_permittivity": 2.837}, "standard_errors_of_sampling": {"electron_barrier_ev": 0.179, "hole_barrier_ev": 0.177, "insulator_gap_ev": 0.092, "density_g_cm3": 0.026, "optical_permittivity": 0.016}, "tests_of_the_structures": {"stacks": {"calculated": 10, "passed": 10}, "cells_of_the_glass": {"calculated": 6, "passed": 6}}, "definitions": "The barrier for holes is the channel's valence edge less the insulator's, and that for electrons is the insulator's conduction edge less the channel's. By our own rule, the glass's valence edge passes over one filled level for every 20 anions, which in oxides usually puts it 0.2 to 0.7 eV under the highest, and with nitrogen can put it further. Its conduction edge passes over up to as many empty levels that are spread over fewer than ten atoms.", "run_times": ["r²SCAN and HSE06 on the channel's crystal in our DFT code (8 atoms): 8 s on 16 vCPUs (Intel Xeon).", "melt and quench of the insulator on the channel with PET-MAD, 10 runs (288 atoms): 717 to 1,830 s each on 16 vCPUs (AMD EPYC, Intel Xeon).", "r²SCAN relaxation of the stack in our DFT code, 10 runs (384 atoms): 203 to 526 s each on 16 vCPUs (AMD EPYC, Intel Xeon).", "melt, quench and vibrations of the glass with PET-MAD, on its energy's gradient, 6 runs (117 atoms): 3,481 to 6,362 s each on 4 vCPUs (AMD EPYC).", "r²SCAN relaxation of the glass in our DFT code, 6 runs (117 atoms): 161 to 256 s each on 16 vCPUs (AMD EPYC, Intel Xeon).", "levels of the glass in our DFT code, once with HSE06 and twice with dielectric-dependent PBE0, 6 runs (117 atoms): 196 to 390 s each on 16 vCPUs (AMD EPYC, Intel Xeon)."]}